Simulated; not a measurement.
{"stack_from_the_bottom_up": "Cu(111) | Pd3Si-terminated Pd2Si(0001)", "subject": "The electrical resistance and the adhesion of a clean, sharp join of two conductors, as at the floor of a via in a chip's wiring.", "series": ["Sharp joins with Cu(111) (what changes is the other conductor, and with it the match of the lattices)", "Sharp joins with Pd3Si-terminated Pd2Si(0001) (what changes is the other conductor, and with it the match of the lattices)"], "method": {"structure": "Plane-wave PAW r²SCAN in our DFT code, at 0 K, with a smooth cutoff centred on 450 eV and no spin–orbit coupling. The slab has 66 atoms and 38 Å², with vacuum beyond it and a dipole correction. Its crystals share one plane lattice, at which each bulk was relaxed along the normal. Each lead's outer planes keep that bulk's spacing, and the upper ones move as one block. The rest was relaxed with 22 k-points in the plane and 0.2 eV of Gaussian smearing, without spin.", "search": "The learned potentials PET-MAD-XS and PET-MAD proposed forms, in 360 relaxations and short anneals. Those varied each crystal's translation and twin, and the number of each lead's atoms at its face (by whole formula units), which come from or go to its bulk. 2 of 2 independent searches ended within 0.01 J/m² of PET-MAD's lowest. r²SCAN relaxed 8 forms, and the lowest that kept both leads' crystals whole is given, whose start PET-MAD had put 0.01 J/m² over its own. The faces, their terminations and orientation, and the repeat were chosen, and not searched. The interfaces were kept sharp, so mixing and reaction weren't tried.", "resistance": "Landauer transmission at zero bias between two semi-infinite perfect crystals, from plane-wave PAW DFT in our DFT code, in r²SCAN, PBEsol and LAK (the meta-GGA of Lebeda, Aschebrock and Kümmel), all on one structure. The junction's potential comes from a slab of 128 atoms, with about 15 Å or more of each crystal, k-points that span 38 Å or more, a Gaussian smearing of 0.1 eV and no search for lower electronic states. Each crystal's potential comes from a bulk run of its own. The plane waves fade out smoothly around 450 eV in r²SCAN, 360 eV in PBEsol and 570 eV in LAK. The conductance per area, G, is averaged over the electrons' energies at 300 K, with the atoms at rest, and is summed over 1,297 inequivalent k-points in r²SCAN, which the program refined. With G₁ and G₂ the perfect crystals' ballistic conductances, the specific resistance is 1/G − (1/G₁ + 1/G₂)/2, a formula that takes the arriving electrons' directions to be randomised. 1 fΩ m² is 10⁻¹⁵ Ω m².", "adhesion": "The work of adhesion parts two materials. A bare lead is left with a perfect, pure face, for which any atoms come from or go to its bulk. Each half keeps the stack's plane lattice, and was shaken and relaxed by r²SCAN, with no search for reconstructions. The energies are single points with 48 k-points and 0.15 eV of smearing, extrapolated to none, each with a search for lower electronic states, which tries other magnetic orders in r²SCAN only. PBEsol and RPBE use r²SCAN's structures, scaled evenly to their own mean volume of the two leads."}, "checks_and_errors": {"resistance": "This method missed its lab check. On sharp joins of 27 pairs of elemental metals, the main method differed from the resistances measured in cold, mostly sputtered multilayers by a factor of 1.8 on average, with 16 too high, and several off by over threefold. A magnet counted by a quarter of the sum of its two spins' resistances. Without the 4 pairs that mix most in those samples the mean factor was 1.6. Where two pairs' measurements differ by over 75%, it ordered them rightly 83% of the time. Through a layer of h-BN it was many orders of magnitude under the one measurement, whose transferred sheet may not have been in clean contact. We found no usable measurement for a conducting liner, a residue or a compound's join. As a second code, SIESTA with TBtrans repeated 88 of our smaller junctions in PBEsol, on the same structures and by the same formula. Of those, 53 had a liner or residue, and 81 were drawn at random. It gave no result on 2 more. It hadn't finished 2 more. Our DFT code's whole resistance differed from SIESTA's by a median 1.9%, and by at most 17%.", "adhesion": "Works of adhesion missed our lab check, on 12 similar pairs, nearly all with Cu. Clean cells at 0 K differed from the measurements, most of which were made hot, by 99% of their size on average (10 too high).", "our_tests_of_these_stacks": "In 12 stacks, longer leads with refined k-points moved the resistance by under 4%, but by 9% through graphene. In eight, denser k-points moved the work by under 1%. Relaxing 4 Å more of each lead moved the work by up to 3%, and the resistance by up to 4% in six joins and by 5, 9 and 21% through three crystalline films. In 12 joins drawn at random, a search of twice the effort from another seed found a form over 0.01 J/m² lower once, by 0.02 J/m². Another orientation can change both values far more. ", "limits": "A real join is often rough, mixed or contaminated. A small repeat has no widely spaced misfit dislocations, and fixes the crystals' orientation and strain."}, "layers_in_r²SCAN": {"lower Cu": {"crystal": "fcc", "surface_cells": 7, "principal_strains_in_the_plane_percent": [-1.6, -1.6], "strain_along_the_normal_percent": 1.2}, "upper Pd2Si": {"crystal": "Fe2P type", "surface_cells": 1, "principal_strains_in_the_plane_percent": [1.7, 1.7], "strain_along_the_normal_percent": -2.8, "least_angle_between_its_closest_rows_and_those_of_the_crystal_below_deg": 10}, "atoms_added_to_the_lower_and_the_upper_lead's_perfect_face": [0, 0]}, "resistance": {"by_method": {"r²SCAN": {"specific_resistance_fOhm_m2": 2.01, "conductance_per_fOhm_m2": 0.2873, "perfect_crystal's_ballistic_conductance_per_fOhm_m2": {"lower Cu": 1.12, "upper Pd2Si": 0.487}, "percent_of_channels_reflected": {"lower Cu": 74.4, "upper Pd2Si": 41.1}, "percent_that_must_reflect_for_want_of_a_channel_at_the_same_wavevector_of_this_cell": {"lower Cu": 57.0, "upper Pd2Si": 0.0}, "program's_estimate_of_the_k_sum's_error_in_the_conductance_percent": 0.8}, "PBEsol": {"specific_resistance_fOhm_m2": 2.02, "conductance_per_fOhm_m2": 0.2857, "perfect_crystal's_ballistic_conductance_per_fOhm_m2": {"lower Cu": 1.12, "upper Pd2Si": 0.485}, "percent_of_channels_reflected": {"lower Cu": 74.5, "upper Pd2Si": 41.1}, "percent_that_must_reflect_for_want_of_a_channel_at_the_same_wavevector_of_this_cell": {"lower Cu": 57.0, "upper Pd2Si": 0.0}, "program's_estimate_of_the_k_sum's_error_in_the_conductance_percent": 0.8}, "LAK": {"specific_resistance_fOhm_m2": 2.01, "conductance_per_fOhm_m2": 0.2875, "perfect_crystal's_ballistic_conductance_per_fOhm_m2": {"lower Cu": 1.12, "upper Pd2Si": 0.489}, "percent_of_channels_reflected": {"lower Cu": 74.3, "upper Pd2Si": 41.2}, "percent_that_must_reflect_for_want_of_a_channel_at_the_same_wavevector_of_this_cell": {"lower Cu": 56.0, "upper Pd2Si": 0.0}, "program's_estimate_of_the_k_sum's_error_in_the_conductance_percent": 0.7}}, "range_across_methods_as_percent_of_their_mean": 0.7, "what_it_adds_to_a_via_of_10_by_10_nm_in_r²SCAN_ohm": 20.1, "specific_resistance_if_the_join_scattered_every_electron_at_random_from_r²SCAN's_leads_fOhm_m2": 1.47}, "adhesion": {"lower Cu | upper Pd2Si": {"work_of_adhesion_J_m2": {"r²SCAN": 2.41, "PBEsol": 2.61, "RPBE": 1.68}, "work_functions_of_the_parted_faces_in_r²SCAN_eV": {"lower half": 4.93, "upper half": 4.62}}}, "other_low_forms": [{"r²SCAN_energy_over_the_given_form_J_m2": 0.008, "r²SCAN_specific_resistance_fOhm_m2": 2.0}], "bonds_and_charges_in_r²SCAN": {"lower Cu | upper Pd2Si": {"spacing_of_the_two_first_layers_A": 2.11, "their_ranges_of_heights_A": [0.24, 0.23], "pairs_of_the_two_materials": {"Cu-Si": {"shortest_A": 2.46, "within_2.92_A": {"per_nm2": 8.0, "mean_A": 2.46}}, "Cu-Pd": {"shortest_A": 2.54, "within_3.25_A": {"per_nm2": 32.0, "mean_A": 2.77}}}, "atoms_at_the_interface": {"lower Cu": {"Cu": {"atoms": 7, "mean_bader_charge_e": 0.02}}, "upper Pd2Si": {"Si": {"atoms": 1, "mean_bader_charge_e": 0.56}, "Pd": {"atoms": 3, "mean_bader_charge_e": -0.31}}}}, "the leads' deeper relaxed planes": {"lower Cu": {"Cu": {"atoms": 14, "mean_bader_charge_e": 0.0}}, "upper Pd2Si": {"Si": {"atoms": 5, "mean_bader_charge_e": 0.75}, "Pd": {"atoms": 9, "mean_bader_charge_e": -0.4}}}, "net_bader_charge_e_per_nm2": {"lower Cu": 0.4, "upper Pd2Si": -0.4}}, "structure": {"about": "The relaxed slab. Its first 14 atoms and its next 13 are perfect crystal, which the lower and the upper lead continue.", "cell_A": [[6.5805, 0.0, 0.0], [-3.2903, 5.6989, 0.0], [0.0, 0.0, 35.0]], "atoms_A": [["Cu", 2.82, 4.342, 8.588], ["Cu", 5.64, 1.086, 8.588], ["Cu", -1.41, 3.528, 8.588], ["Cu", 1.41, 0.271, 8.588], ["Cu", 0.94, 2.714, 8.588], ["Cu", 0.47, 5.156, 8.588], ["Cu", 3.29, 1.9, 8.588], ["Cu", 1.88, 5.428, 6.5], ["Cu", 4.7, 2.171, 6.5], ["Cu", -2.35, 4.613, 6.5], ["Cu", 0.47, 1.357, 6.5], ["Cu", 0.0, 3.799, 6.5], ["Cu", 2.82, 0.543, 6.5], ["Cu", 2.35, 2.985, 6.5], ["Si", 0.006, 3.793, 23.682], ["Pd", 1.295, 1.56, 23.682], ["Pd", 4.585, 0.328, 23.682], ["Pd", 4.007, 3.793, 23.682], ["Si", -3.285, 5.693, 25.383], ["Si", 3.296, 1.894, 25.383], ["Pd", -0.873, 5.315, 25.383], ["Pd", -0.873, 2.272, 25.383], ["Pd", 1.762, 3.793, 25.383], ["Si", 0.006, 3.793, 27.084], ["Pd", 1.295, 1.56, 27.084], ["Pd", 4.585, 0.328, 27.084], ["Pd", 4.007, 3.793, 27.084], ["Cu", 5.678, 1.091, 14.851], ["Cu", -1.391, 3.509, 14.775], ["Cu", 1.404, 0.231, 14.853], ["Cu", 0.948, 2.728, 14.776], ["Cu", 0.454, 5.145, 14.776], ["Cu", 3.294, 1.895, 15.013], ["Cu", 2.796, 4.361, 14.853], ["Cu", 4.693, 2.152, 12.765], ["Cu", -2.351, 4.609, 12.753], ["Cu", 0.476, 1.352, 12.753], ["Cu", 0.002, 3.796, 12.704], ["Cu", 2.814, 0.556, 12.766], ["Cu", 2.372, 2.982, 12.766], ["Cu", 1.882, 5.428, 12.752], ["Cu", 3.765, 3.252, 10.67], ["Cu", -0.002, -0.002, 10.667], ["Cu", -0.474, 2.435, 10.662], ["Cu", -0.944, 4.888, 10.662], ["Cu", 1.878, 1.633, 10.669], ["Cu", 1.415, 4.069, 10.663], ["Cu", 4.224, 0.808, 10.669], ["Si", 0.005, 3.797, 16.785], ["Pd", 1.372, 1.603, 17.012], ["Pd", 4.509, 0.378, 17.011], ["Pd", 4.004, 3.71, 17.011], ["Si", 0.006, -0.003, 18.488], ["Si", 3.296, 1.897, 18.596], ["Pd", -0.894, 5.262, 18.612], ["Pd", -0.815, 2.282, 18.609], ["Pd", 1.726, 3.842, 18.61], ["Si", 0.006, 3.793, 20.305], ["Pd", 1.35, 1.568, 20.281], ["Pd", 4.551, 0.373, 20.281], ["Pd", 3.986, 3.745, 20.28], ["Si", 0.006, -0.004, 21.951], ["Si", 3.294, 1.895, 21.992], ["Pd", -0.883, 5.304, 21.981], ["Pd", -0.861, 2.268, 21.982], ["Pd", 1.759, 3.809, 21.982]]}, "run_times": ["r²SCAN relaxation of a bulk crystal, in our DFT code (1 atoms): 5 s on 8 vCPUs (AMD EPYC).", "r²SCAN relaxation of a bulk crystal, in our DFT code (9 atoms): 11 s on 16 vCPUs (AMD EPYC).", "r²SCAN relaxation of the bulk crystals on their common plane lattice, in our DFT code (9 atoms): 62 s on 16 vCPUs (AMD EPYC).", "search for the stack's forms with the learned potentials PET-MAD-XS and PET-MAD, 2 runs (66 atoms): 241 to 265 s each on 16 vCPUs (Intel Xeon).", "r²SCAN relaxation of the stack, in our DFT code, 8 runs (62 to 66 atoms): 97 to 382 s each on 16 vCPUs (AMD EPYC, Intel Xeon).", "r²SCAN single point of a strained bulk crystal, in our DFT code (1 atoms): 13 s on 16 vCPUs (AMD EPYC).", "r²SCAN single point, in our DFT code, 4 runs (31 to 66 atoms): 228 to 1,525 s each on 16 vCPUs (AMD EPYC, Intel Xeon).", "r²SCAN relaxation of one of the parted halves, in our DFT code, 2 runs (31 to 35 atoms): 81 to 90 s each on 16 vCPUs (Intel Xeon).", "PBEsol relaxation of a bulk crystal, in our DFT code (1 atoms): 5 s on 8 vCPUs (AMD EPYC).", "PBEsol relaxation of a bulk crystal, in our DFT code (9 atoms): 14 s on 16 vCPUs (AMD EPYC).", "PBEsol single point, in our DFT code, 3 runs (31 to 66 atoms): 159 to 347 s each on 16 vCPUs (AMD EPYC, Intel Xeon).", "RPBE relaxation of a bulk crystal, in our DFT code (1 atoms): 5 s on 8 vCPUs (AMD EPYC).", "RPBE relaxation of a bulk crystal, in our DFT code (9 atoms): 60 s on 16 vCPUs (Intel Xeon).", "RPBE single point, in our DFT code, 3 runs (31 to 66 atoms): 106 to 322 s each on 16 vCPUs (AMD EPYC).", "r²SCAN transmission in our DFT code, 4 runs (128 atoms): 47 to 177 s each on one H100.", "PBEsol transmission in our DFT code, 2 runs (128 atoms): 52 to 152 s each on one H100.", "LAK transmission in our DFT code, 2 runs (128 atoms): 63 to 249 s each on one H100."]}